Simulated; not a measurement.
{"formula": "Al2Se5", "space_group": "C2/m", "property": "spin–orbit splittings at the band edges", "method": {"name": "r²SCAN with spin–orbit coupling", "program": "dft", "known_error": "In our tests on 11 semiconductors with no atom heavier than tellurium, r²SCAN's split-off energies were typically 5% under the measured ones (in Carrier and Wei, arXiv:cond-mat/0403409), while its gaps are usually too narrow, and its spin splittings have had only one test against measurement (Sakano et al., arXiv:1205.3005)."}, "notes": ["The bands, and so the gap, were made self-consistent with spin–orbit coupling, with no atom moved.", "The crystal has an inversion, which with time reversal keeps every level twofold, so no band's spins are split.", "Coordinates of k are in the reciprocal axes of the conventional cell.", "The remaining notes are on the crystal's structure and ground state.", "The gap in r²SCAN+rVV10 is typically 20 to 30% too narrow, by our tests."], "structure": {"cell": {"a": 12.763, "b": 3.777, "c": 9.018, "beta": 126.53}, "sites": [["Al", "4i", 0.3734, 0, 0.6049], ["Se", "2a", 0, 0, 0], ["Se", "4i", 0.1794, 0, 0.5996], ["Se", "4i", 0.4168, 0, 0.1169]], "relaxed_in": "r²SCAN+rVV10", "starting_structure": "a calculated one from the Alexandria database"}, "values": {"r²SCAN_gap_without_the_coupling_eV": 1.55, "r²SCAN_gap_with_the_coupling_eV": 1.52, "valence_top_at": "zone-boundary point k = (0, 0, 0.5)", "conduction_bottom_at": "near k = (0.5, 0, −0.35)", "valence_spin_splitting_meV": 0, "valence_spin_splitting_coefficient_α_eV_Å": 0, "conduction_spin_splitting_meV": 0, "conduction_spin_splitting_coefficient_α_eV_Å": 0}, "ground_state": {"method": "r²SCAN+rVV10", "program": "dft", "energy_above_hull_meV_per_atom": 36, "magnetic_order": "none"}, "notes_on_the_results": {"notes": ["Without the coupling, neither edge is a threefold level that lies clear of the other bands, so no split-off energy is given."]}, "run_times": {"this_property": ["r²SCAN single point, 2 runs (7 atoms): 6 s (60 k-points) and 9 s (240 k-points) on 4 vCPUs (AMD EPYC).", "r²SCAN single point with band energies, 5 runs (7 atoms, 60 k-points): from 6 s (bands at 10 k-points) to 13 s (bands at 116 k-points) on 4 vCPUs (AMD EPYC), summing to 40 s.", "r²SCAN+SOC single point with band energies (7 atoms, 60 k-points, with a search for the band edges over many further k-points): 12 s on 16 vCPUs (AMD EPYC).", "Together these used 6.9 vCPU-minutes."]}}